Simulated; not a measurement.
{"material": "Ag(111) on TeO₂(100) (paratellurite structure)", "family": "metal films on oxides and halides", "design": {"metal": "Ag(111)", "substrate": "TeO2(100)"}, "interface": "Ag(111) on TeO₂(100) (paratellurite structure)", "metal_structure": "fcc", "model": "A clean film on a clean face, at 0 K. It is strained to a common cell with at least six of its atoms to a layer, and never to a smaller one or a multiple of that, even where the two lattices match, so it usually meets the face at many different sites. The work of adhesion is the work to part them, or twice the metal's surface energy if that is less. The contact angle follows from it by the Young–Dupré equation.", "method": "r²SCAN+rVV10 with PAW at 450 eV, in the DFT code. The learned potential PET-MAD searched for the face's reconstruction and the film's placing, and DFT relaxed the lowest that it found, with the ceramic's lower half held and the film's outer layers rigid. There is no dipole correction. Each material's crystal and surface energy, and an insulator's band edges, were calculated once beforehand, and aren't among this design's timed runs.", "check_against_measurements": {"summary": "The work of adhesion was compared with published wetting, mostly read at second hand (Harding 1970, Ogino 1973, Li 1992, Gladkikh 2015, and others). Nearly all is of liquid drops, whose works were divided by 0.78, the median ratio of the liquids' measured tensions to the calculated surface energies. On 46 pairs, changes were 0.73 J/m² off, against 0.84 for predicting none, but changes of substrate alone were no better than predicting none, and Fe, Co and Ni on silica came out about 1 J/m² too low. So the least change is supported only for a change of metal. A single contact angle, fitted to all pairs, does better, at 0.60. Pairs that reacted in the laboratory were left out, though some are allowed here, such as Ti on MgO. The angle was not scored, and the height and the barrier are unchecked. Three pairs that were found later, on Y₂O₃ and BaTiO₃, were missed by 0.4 to 0.6 J/m², and leave those figures nearly as they are. Only 16 of the listed crystals were compared, so the rest are unchecked, as are films of Sb, Bi and compounds.", "properties": {"work of adhesion": {"bar": "missed, with an error in a change of 0.73 J/m² where at most 0.45 was allowed, and 73% of signs right where 80% were needed", "least_change_taken_as_resolved": "0.8 J/m²"}}, "failed": {"a work of adhesion's change between two substrates": "an error in a change of 0.68 J/m², against a bar of 0.45 and 0.60 for predicting no change"}}, "work_of_adhesion_J_per_m2": 0.37, "work_to_part_J_per_m2": 0.37, "work_to_part_before_sides_relax_J_per_m2": 0.44, "work_to_part_by_PET_MAD_J_per_m2": 0.23, "given_back_as_sides_relax_J_per_m2": {"film": 0.03, "ceramic": 0.05}, "contact_angle_degrees": 134, "metal_surface_energy_J_per_m2": 1.24, "ceramic_surface_energy_mean_of_both_faces_J_per_m2": 0.66, "first_layer_above_highest_ceramic_atom_angstrom": 2.53, "first_layer_to_nearest_ceramic_atom": {"Ag–Te": {"least_angstrom": 2.82, "mean_angstrom": 3.58, "film_atoms": 15, "film_atoms_near_the_least": 4, "near_means_within_angstrom": 0.35}, "Ag–O": {"least_angstrom": 2.7, "mean_angstrom": 3.34, "film_atoms": 15, "film_atoms_near_the_least": 4, "near_means_within_angstrom": 0.35}}, "in_the_top_angstrom_of_a_cell_of_the_bare_face": "1 Te and 3 O", "area_angstrom2": 109.6, "film_principal_strains": [0.0423, -0.0254], "angle_as_laid_between_film_shortest_in_plane_bond_and_face_shortest_repeat_degrees": 0.0, "k_mesh": [3, 2, 1], "electron_barrier_with_HSE06_edges_eV": 1.49, "ceramic_HSE06_gap_on_its_mesh_eV": 4.25, "barrier_range_over_the_middle_atoms_eV": 0.45, "barrier_definition": "The bulk's HSE06 conduction edge, lined up on the electrostatic potential at the slab's middle atoms, less the slab's r²SCAN+rVV10 Fermi level. The range is the span of those atoms' line-ups. That span is between single sites of a thin, relaxed slab, and isn't the mean's error. In 173 test designs the innermost atoms alone moved the mean by at most about 0.25 eV.", "bulk_HSE06_and_r2SCAN_edges_seconds_on_16_CPUs": 32, "crystals": ["TeO₂ is indexed in P41212, with a = 4.788 Å, c = 7.630 Å, as DFT relaxed it. It started from the Crystallography Open Database's entry 1530871, which PET-MAD relaxed first."], "structure_relaxed_by_PET_MAD": {"cell_angstrom": [[4.788, 7.63, 0.0], [-9.575, 7.63, 0.0], [0.0, 0.0, 29.624]], "elements": ["Te", "Te", "Te", "O", "O", "O", "O", "O", "O", "O", "O", "O", "O", "O", "O", "Te", "Te", "Te", "Te", "Te", "Te", "O", "O", "O", "O", "O", "O", "O", "O", "O", "O", "O", "O", "Te", "Te", "Te", "Te", "Te", "Te", "O", "O", "O", "O", "O", "O", "O", "O", "O", "O", "O", "O", "Te", "Te", "Te", "Te", "Te", "Te", "O", "O", "O", "O", "O", "O", "O", "O", "O", "O", "O", "O", "Te", "Te", "Te", "Ag", "Ag", "Ag", "Ag", "Ag", "Ag", "Ag", "Ag", "Ag", "Ag", "Ag", "Ag", "Ag", "Ag", "Ag", "Ag", "Ag", "Ag", "Ag", "Ag", "Ag", "Ag", "Ag", "Ag", "Ag", "Ag", "Ag", "Ag", "Ag", "Ag", "Ag", "Ag", "Ag", "Ag", "Ag", "Ag", "Ag", "Ag", "Ag", "Ag", "Ag", "Ag", "Ag", "Ag", "Ag", "Ag", "Ag", "Ag", "Ag", "Ag", "Ag", "Ag", "Ag", "Ag", "Ag", "Ag", "Ag", "Ag", "Ag", "Ag"], "positions_angstrom": [[-2.52, 13.245, 5.5], [2.268, 5.615, 5.5], [-2.52, 5.615, 5.5], [-3.99, 12.123, 5.656], [0.797, 4.493, 5.656], [-3.99, 4.493, 5.656], [-0.762, 9.897, 6.436], [-5.55, 9.897, 6.436], [-0.762, 2.267, 6.436], [-7.94, 7.189, 6.24], [1.636, 7.189, 6.24], [-3.152, 7.189, 6.24], [-6.291, 5.097, 7.035], [-6.291, 12.727, 7.035], [-1.504, 5.097, 7.035], [-0.168, 11.277, 7.432], [-4.956, 11.277, 7.432], [-0.168, 3.647, 7.432], [-4.69, 7.7, 7.74], [-9.478, 7.7, 7.74], [0.097, 7.7, 7.74], [-3.539, 9.084, 8.291], [-8.326, 9.084, 8.291], [1.249, 9.084, 8.291], [-1.657, 10.963, 8.88], [-6.445, 10.963, 8.88], [-1.657, 3.333, 8.88], [-4.062, 13.876, 8.774], [0.726, 6.246, 8.774], [-4.062, 6.246, 8.774], [-1.153, 8.119, 9.389], [-5.94, 8.119, 9.389], [3.635, 8.119, 9.389], [-2.279, 9.538, 9.929], [-7.066, 9.538, 9.929], [-2.279, 1.908, 9.929], [-2.566, 13.354, 10.123], [2.196, 5.726, 10.168], [-2.531, 5.722, 10.09], [-3.662, 11.894, 10.66], [1.156, 4.232, 10.705], [-3.598, 4.281, 10.725], [-0.727, 10.052, 11.33], [-5.551, 10.069, 11.368], [-0.757, 2.42, 11.373], [-8.01, 7.049, 11.311], [1.51, 7.035, 11.343], [-3.14, 7.123, 11.188], [-5.975, 5.325, 11.734], [-5.982, 12.973, 11.85], [-1.146, 5.37, 11.778], [-0.118, 11.532, 12.35], [-4.877, 11.535, 12.335], [-0.132, 3.899, 12.364], [-4.622, 7.462, 12.619], [-4.572, 15.153, 12.831], [0.117, 7.509, 12.823], [-3.255, 8.938, 12.907], [-8.038, 9.035, 12.959], [1.51, 8.957, 13.008], [-1.8, 11.226, 13.73], [-6.354, 11.132, 13.908], [-1.764, 3.606, 13.771], [-3.884, 14.05, 14.115], [0.708, 6.347, 14.104], [-4.019, 6.155, 13.733], [-0.895, 8.618, 14.572], [-5.532, 8.39, 14.392], [-0.767, 1.017, 14.542], [-2.467, 9.66, 14.507], [-7.031, 9.513, 14.551], [2.421, 9.648, 14.565], [-6.139, 19.229, 17.088], [-7.471, 21.708, 17.01], [-0.767, 14.1, 16.962], [-2.046, 16.618, 17.286], [-3.299, 19.213, 17.094], [-4.57, 21.716, 16.705], [-5.808, 24.244, 17.133], [0.808, 16.618, 17.095], [-0.418, 19.19, 17.034], [-1.729, 21.697, 17.025], [-7.79, 16.617, 17.23], [-9.038, 19.21, 17.067], [2.479, 19.227, 17.086], [-3.651, 14.074, 16.744], [-4.902, 16.634, 17.038], [-6.34, 17.523, 19.446], [-7.622, 20.063, 19.421], [-0.914, 12.437, 19.422], [-2.253, 14.905, 19.403], [-3.514, 17.523, 19.46], [-4.748, 20.096, 19.397], [-6.048, 22.575, 19.366], [0.641, 14.958, 19.391], [-0.586, 17.534, 19.46], [-1.868, 20.058, 19.423], [-3.203, 22.554, 19.39], [-9.234, 17.522, 19.46], [2.266, 17.514, 19.42], [0.99, 20.084, 19.367], [-5.088, 14.966, 19.344], [-6.552, 15.859, 21.771], [-7.829, 18.402, 21.771], [-1.126, 10.772, 21.771], [-2.403, 13.316, 21.771], [-3.68, 15.859, 21.771], [-4.956, 18.402, 21.771], [-6.233, 20.946, 21.771], [0.47, 13.316, 21.771], [-0.807, 15.859, 21.771], [-2.084, 18.402, 21.771], [-3.361, 20.946, 21.771], [-4.637, 23.489, 21.771], [2.065, 15.859, 21.771], [0.789, 18.402, 21.771], [-0.488, 20.946, 21.771], [-6.34, 19.25, 24.124], [-7.616, 21.793, 24.124], [-0.914, 14.163, 24.124], [-2.19, 16.707, 24.124], [-3.467, 19.25, 24.124], [-4.744, 21.793, 24.124], [-6.02, 24.337, 24.124], [0.682, 16.707, 24.124], [-0.594, 19.25, 24.124], [-1.871, 21.793, 24.124], [-7.936, 16.707, 24.124], [-9.212, 19.25, 24.124], [2.278, 19.25, 24.124], [-3.786, 14.163, 24.124], [-5.063, 16.707, 24.124]]}, "structure_relaxed_by_DFT": {"cell_angstrom": [[4.788, 7.63, 0.0], [-9.575, 7.63, 0.0], [0.0, 0.0, 29.624]], "elements": ["Te", "Te", "Te", "O", "O", "O", "O", "O", "O", "O", "O", "O", "O", "O", "O", "Te", "Te", "Te", "Te", "Te", "Te", "O", "O", "O", "O", "O", "O", "O", "O", "O", "O", "O", "O", "Te", "Te", "Te", "Te", "Te", "Te", "O", "O", "O", "O", "O", "O", "O", "O", "O", "O", "O", "O", "Te", "Te", "Te", "Te", "Te", "Te", "O", "O", "O", "O", "O", "O", "O", "O", "O", "O", "O", "O", "Te", "Te", "Te", "Ag", "Ag", "Ag", "Ag", "Ag", "Ag", "Ag", "Ag", "Ag", "Ag", "Ag", "Ag", "Ag", "Ag", "Ag", "Ag", "Ag", "Ag", "Ag", "Ag", "Ag", "Ag", "Ag", "Ag", "Ag", "Ag", "Ag", "Ag", "Ag", "Ag", "Ag", "Ag", "Ag", "Ag", "Ag", "Ag", "Ag", "Ag", "Ag", "Ag", "Ag", "Ag", "Ag", "Ag", "Ag", "Ag", "Ag", "Ag", "Ag", "Ag", "Ag", "Ag", "Ag", "Ag", "Ag", "Ag", "Ag", "Ag", "Ag", "Ag"], "positions_angstrom": [[-2.52, 13.245, 5.5], [2.268, 5.615, 5.5], [-2.52, 5.615, 5.5], [-3.99, 12.123, 5.656], [0.797, 4.493, 5.656], [-3.99, 4.493, 5.656], [-0.762, 9.897, 6.436], [-5.55, 9.897, 6.436], [-0.762, 2.267, 6.436], [-7.94, 7.189, 6.24], [1.636, 7.189, 6.24], [-3.152, 7.189, 6.24], [-6.291, 5.097, 7.035], [-6.291, 12.727, 7.035], [-1.504, 5.097, 7.035], [-0.168, 11.277, 7.432], [-4.956, 11.277, 7.432], [-0.168, 3.647, 7.432], [-4.69, 7.7, 7.74], [-9.478, 7.7, 7.74], [0.097, 7.7, 7.74], [-3.539, 9.084, 8.291], [-8.326, 9.084, 8.291], [1.249, 9.084, 8.291], [-1.657, 10.963, 8.88], [-6.445, 10.963, 8.88], [-1.657, 3.333, 8.88], [-4.062, 13.876, 8.774], [0.726, 6.246, 8.774], [-4.062, 6.246, 8.774], [-1.153, 8.119, 9.389], [-5.94, 8.119, 9.389], [3.635, 8.119, 9.389], [-2.279, 9.538, 9.929], [-7.066, 9.538, 9.929], [-2.279, 1.908, 9.929], [-2.535, 13.337, 10.093], [2.237, 5.716, 10.132], [-2.512, 5.709, 10.081], [-3.628, 11.897, 10.66], [1.186, 4.252, 10.704], [-3.59, 4.284, 10.708], [-0.726, 10.072, 11.298], [-5.528, 10.076, 11.311], [-0.745, 2.444, 11.318], [-7.956, 7.073, 11.227], [1.585, 7.067, 11.26], [-3.117, 7.118, 11.158], [-5.969, 5.325, 11.684], [-5.954, 12.978, 11.762], [-1.14, 5.363, 11.706], [-0.132, 11.541, 12.333], [-4.896, 11.534, 12.316], [-0.143, 3.908, 12.342], [-4.617, 7.497, 12.563], [-4.578, 15.176, 12.684], [0.149, 7.53, 12.713], [-3.266, 8.954, 12.846], [-8.041, 9.038, 12.845], [1.524, 8.965, 12.936], [-1.794, 11.209, 13.654], [-6.437, 11.152, 13.758], [-1.787, 3.599, 13.666], [-3.926, 14.039, 13.928], [0.712, 6.317, 13.93], [-4.039, 6.199, 13.683], [-0.863, 8.618, 14.418], [-5.558, 8.469, 14.277], [-0.748, 1.046, 14.391], [-2.434, 9.641, 14.447], [-7.083, 9.54, 14.453], [2.439, 9.645, 14.496], [-6.124, 19.164, 17.036], [-7.444, 21.667, 16.978], [-0.734, 14.05, 16.951], [-1.988, 16.585, 17.196], [-3.275, 19.157, 17.052], [-4.55, 21.668, 16.827], [-5.793, 24.21, 17.089], [0.862, 16.579, 17.089], [-0.396, 19.14, 17.033], [-1.697, 21.657, 16.994], [-7.75, 16.569, 17.169], [-9.016, 19.161, 17.049], [2.497, 19.165, 17.05], [-3.616, 14.035, 16.86], [-4.878, 16.588, 17.025], [-6.337, 17.506, 19.387], [-7.615, 20.045, 19.361], [-0.912, 12.424, 19.366], [-2.239, 14.907, 19.354], [-3.494, 17.499, 19.392], [-4.745, 20.067, 19.345], [-6.047, 22.56, 19.329], [0.648, 14.934, 19.348], [-0.586, 17.513, 19.402], [-1.871, 20.041, 19.367], [-3.194, 22.542, 19.352], [-9.221, 17.504, 19.396], [2.274, 17.499, 19.379], [0.996, 20.058, 19.337], [-5.088, 14.944, 19.319], [-6.57, 15.869, 21.692], [-7.847, 18.412, 21.692], [-1.145, 10.782, 21.692], [-2.421, 13.326, 21.692], [-3.698, 15.869, 21.692], [-4.975, 18.412, 21.692], [-6.251, 20.956, 21.692], [0.451, 13.326, 21.692], [-0.825, 15.869, 21.692], [-2.102, 18.412, 21.692], [-3.379, 20.956, 21.692], [-4.656, 23.499, 21.692], [2.047, 15.869, 21.692], [0.77, 18.412, 21.692], [-0.506, 20.956, 21.692], [-6.358, 19.26, 24.045], [-7.634, 21.804, 24.045], [-0.932, 14.174, 24.045], [-2.208, 16.717, 24.045], [-3.485, 19.26, 24.045], [-4.762, 21.804, 24.045], [-6.039, 24.347, 24.045], [0.664, 16.717, 24.045], [-0.613, 19.26, 24.045], [-1.889, 21.804, 24.045], [-7.954, 16.717, 24.045], [-9.23, 19.26, 24.045], [2.26, 19.26, 24.045], [-3.804, 14.174, 24.045], [-5.081, 16.717, 24.045]]}, "run_times": ["search of a film's placings with PET-MAD (132 atoms): 85 s on 16 vCPUs (Intel Xeon).", "r²SCAN+rVV10 relaxation of a slab, 5 runs (60 to 132 atoms): 52 to 472 s each on 16 vCPUs (AMD EPYC, Intel Xeon).", "r²SCAN+rVV10 levels of a slab (132 atoms): 130 s on 16 vCPUs (AMD EPYC)."]}